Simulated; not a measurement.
{"formula": "Sr2ScAs2", "space_group": "Ibam", "property": "relaxed structure and formation energy", "method": {"name": "r²SCAN+rVV10", "program": "dft"}, "notes": ["A learned potential took the relaxation's first steps, and DFT finished it. No distortion of lower symmetry was looked for, except any that an order of spins or orbitals brings, so the crystal may be unstable against one.", "The hull is built from a list of measured and predicted phases of these elements, in the same method. Most of those were relaxed by a learned potential and then loosely by DFT, which in a few left the potential's cell as it was.", "In our tests the cohesive energies of 22 transition metals missed by 0.4 eV per atom on average, and a compound carries its elements' errors in proportion.", "The states at the Fermi level are averaged over about 0.1 eV.", "Our list of phases has no other structure of this formula, so none was compared.", "r²SCAN+rVV10 can give a metal moments that are too large, or that the real one lacks, and can choose the wrong order."], "structure": {"cell": {"a": 7.305, "b": 12.556, "c": 6.371}, "sites": [["Sr", "8j", 0.1584, 0.3525, 0], ["Sc", "4a", 0, 0, 0.25], ["As", "8j", 0.2316, 0.1099, 0]], "relaxed_in": "r²SCAN+rVV10", "before_relaxation": {"source": "a calculated one from the Alexandria database", "space_group": "Ibam", "cell": {"a": 7.425, "b": 12.505, "c": 6.431}, "sites": [["Sr", "8j", 0.155, 0.352, 0], ["Sc", "4a", 0, 0, 0.25], ["As", "8j", 0.2323, 0.1072, 0]]}}, "values": {"formation_energy_eV_per_atom": -1.273, "energy_above_hull_meV_per_atom": 86, "cohesive_energy_eV_per_atom": 4.12, "band_gap_eV": 0.0, "states_at_fermi_level_per_eV_per_atom": 0.16, "unenhanced_sommerfeld_coefficient_mJ_per_K2_per_mol_of_atoms": 0.38, "density_g_per_cm3": 4.21, "volume_Å3_per_atom": 29.22, "magnetic_order": "antiferromagnetic", "kind_of_order_is_decided_in_this_method": true, "net_moment_μB_per_formula_unit": 0.0, "dimensions_of_bonding": 3, "is_polar": false, "nearest_neighbours_Å": {"Sc–As": 2.7, "Sr–As": 3.09}, "neighbours": {"Sr": "5 As at 3.09 to 3.33 Å and 2 Sc at 3.49 Å", "Sc": "4 As at 2.70 Å, 2 Sc at 3.19 Å and 4 Sr at 3.49 Å [ScAs₄ tetrahedron, angles 102 to 119°]", "As": "2 Sc at 2.70 Å (72° apart) and 5 Sr at 3.09 to 3.33 Å"}, "shortest_distances_of_other_pairs_Å": {"Sr–Sr": 3.94}, "lowest_mixture_of_other_formulas": [{"formula": "Sr3ScAs3", "space_group": "Pnma", "share_of_atoms": 0.467, "formation_energy_eV_per_atom": -1.446, "structure_is_by_analogy": true}, {"formula": "Sr5As3", "space_group": "P6_3/mcm", "share_of_atoms": 0.32, "formation_energy_eV_per_atom": -1.293, "structure_is_from": "the Materials Project"}, {"formula": "Sc5As3", "space_group": "Pnma", "share_of_atoms": 0.213, "formation_energy_eV_per_atom": -1.267, "structure_is_from": "the Materials Project"}], "energy_above_that_mixture_meV_per_atom": 86}, "notes_on_the_results": {"notes": ["Through its 5 As, Sr shares edges with 7 Sr and 2 Sc, and corners with 6 Sr (Sr–As–Sr 91 to 176°) and 6 Sc. Through its 4 As, Sc shares edges with 4 Sr and 2 Sc, and corners with 12 Sr.", "The formation energy is relative to fcc Sr (ferromagnetic in r²SCAN+rVV10, unlike the real metal; the moments lower that metal by about 8 meV per Sr atom), hcp Sc (ferromagnetic in r²SCAN+rVV10, unlike the real metal; the moments lower that metal by about 40 meV per Sc atom) and grey As.", "It has no gap, as the valence and conduction bands overlap, by at least 0.24 eV."], "on_the_method": {"known_error": "On compounds with a large volume per atom in our tests, it missed measured formation enthalpies by 0.06 eV per atom and volumes by 1.7% on average. Its competing phases and elements may have used any of our builds. Put on one zero, their energies agreed within 0.13 meV per atom in nine of ten, but about one magnetic run in fifty ended in another state."}}, "run_times": {"relaxation_and_ground_state": ["The learned potential PET-MAD, first guess at the structure, which DFT may not use (10 atoms): 10 s on 4 vCPUs (AMD EPYC).", "r²SCAN+rVV10 single point, 2 runs (10 atoms): 7 s (144 k-points, light settings) and 18 s (32 k-points, spin-polarised) on 4 vCPUs.", "r²SCAN+rVV10 single point, 12 runs (spin-polarised): from 9 s (10 atoms, 144 k-points, light settings) to 48 s (20 atoms, 108 k-points, light settings) on 16 vCPUs (Intel Xeon), summing to 4.4 min.", "r²SCAN+rVV10 relaxation (10 atoms, 135 k-points, spin-polarised, 5 steps): 18 s on 16 vCPUs (Intel Xeon).", "r²SCAN+rVV10 single point (10 atoms, 144 k-points, spin-polarised, light settings): 60 s on 16 vCPUs (Intel Xeon).", "r²SCAN+rVV10 single point with band energies, 3 runs (20 atoms, 150 k-points, spin-polarised): from 28 s (bands at 10 k-points) to 1.9 min (bands at 107 k-points) on 16 vCPUs (Intel Xeon), summing to 2.9 min.", "Together these used 2.3 vCPU-hours."]}}